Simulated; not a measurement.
{"formula": "Ag4Au2Sn3", "space_group": "C2/m", "property": "Mössbauer parameters", "of": {"nucleus": "119Sn"}, "method": {"name": "r²SCAN", "program": "dft", "known_error": "In our tests its isomer shifts missed 27 measured ones by 0.12 mm/s on average, and its splittings were typically a quarter off, and too large for tin(II)."}, "notes": ["The parameters are for atoms at rest. Velocities are for the γ ray of 23.87 keV. The splitting has the sign of eQVzz, for the excited level's tabulated quadrupole moment Q of −132 mb (Stone, IAEA, INDC(NDS)-0833, 2021). A site's number counts its element's sites in the structure's order.", "The isomer shift is against CaSnO₃ or SnO₂, from the density at the nucleus by a straight line that is fitted to the measured shifts of 27 sites. How well it ranks similar crystals hasn't been tested.", "Spin–orbit coupling is left out, which can move the gradients at and beside Au and Sn. In our tests it moved some heavy elements' by next to nothing, and Bi's in Bi₂Se₃ by over half.", "Where the asymmetry is near 1, the signs and Vzz's axis say little."], "structure": {"cell": {"a": 8.443, "b": 4.789, "c": 10.118, "beta": 113.03}, "sites": [["Ag", "4i", 0.0952, 0, 0.7581], ["Ag", "4i", 0.3614, 0, 0.0613], ["Au", "4i", 0.2901, 0, 0.3309], ["Sn", "2a", 0, 0, 0], ["Sn", "4i", 0.3574, 0, 0.6285]], "relaxed_in": "r²SCAN", "starting_structure": "a calculated one from the Alexandria database"}, "values": {"sites": {"Sn1": {"isomer_shift_mm_per_s": 2.1, "quadrupole_splitting_mm_per_s": -1.59, "Vzz_1e21_V_per_m2": 19.0, "asymmetry": 0.23, "Vzz_axis": "at 89° to its shortest bond (to Ag)"}, "Sn2": {"isomer_shift_mm_per_s": 2.24, "quadrupole_splitting_mm_per_s": -0.86, "Vzz_1e21_V_per_m2": 9.36, "asymmetry": 0.82, "Vzz_axis": "towards a neighbouring Ag"}}, "mean_isomer_shift_mm_per_s": 2.19}, "ground_state": {"method": "r²SCAN", "program": "dft", "energy_above_hull_meV_per_atom": 48, "magnetic_order": "none"}, "notes_on_the_results": {"notes": ["By Löwdin's projections, Sn1's valence shell holds 1.64 s and 3.22 p electrons, of which the p orbital along the axis of Vzz holds 0.93 electrons, and the two across it 1.14 each on average; Sn2's valence shell holds 1.67 s and 2.84 p electrons, of which the p orbital along the axis of Vzz holds 0.86 electrons, and the two across it 0.99 each on average. These counts move charge from anions to cations, so they compare only between sites with like neighbours, and to about 0.03 electron. In our tests such counts followed large changes of a gradient, but not always those of about 10%. In a few test crystals an s electron was worth about +3.6 mm/s of shift, and a p electron −0.4.", "The remaining notes are on the crystal's structure and ground state.", "The crystal's relaxation began in space group P-1 with 9 atoms in the primitive cell, and ended within 0.03 Å of the higher symmetry of space group C2/m."]}, "run_times": {"this_property": ["r²SCAN single point with electric field gradients, 2 runs (9 atoms): 43 s (1,092 k-points) and 66 s (2,312 k-points) on 16 vCPUs (AMD EPYC).", "r²SCAN single point (9 atoms, 528 k-points): 24 s on 16 vCPUs (AMD EPYC).", "Together these used 35 vCPU-minutes."]}}